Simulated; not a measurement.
{"molecule": "TiCl3(acac)", "what": "How (acetylacetonato)trichlorotitanium ionises, takes up an electron and breaks into ions, in the gas", "formula": "C5H7Cl3O2Ti", "ligands": {"acac": "acetylacetonato"}, "about": "Each species is calculated as one molecule in vacuum, in its lowest form found. Molecules are chosen to fill series, and some have never been made.", "series": ["The ions of MCl3(acac), in the gas", "The ions of TiCl3X, in the gas", "Ions by the loss of Cl from MCl3(acac), in the gas", "Ions by the loss of Cl from TiCl3X, in the gas", "Ions by the loss of acac from MCl3(acac), in the gas", "Ions by the loss of X from TiCl3X, in the gas"], "method": {"program": "PySCF 2.15.1, with density fitting. Our own code converges most of its orbitals, by direct minimisation, moves the atoms, and does some of its sums in a faster order.", "structures": "Relaxed in ωB97X-D3(BJ) and def2-TZVP (def2-SVP on C and H past 12 atoms), with core potentials beyond Kr, and with diffuse s and p functions for an anion. Differences of its forces gave the harmonic vibrations. Hirshfeld's charges and spins rest on spherical, spin-restricted Hartree–Fock atoms in their ground configurations, with fractional fillings.", "search": "A neutral's shapes, conformers and spins were searched with the learned potential OrbMol-v2, and then with DFT. Each ion was relaxed in its likely spins, first in def2-SVP, from the neutral's structure, from forms that the potential proposed and, with up to 8 atoms, from stretched and bent ones. It's the lowest form that any start reached, even if its bonds changed. Other isomers weren't searched for, and may lie lower.", "energies": "Differences of single points on those structures, with all electrons and scalar relativity (X2C), in x2c-TZVPPall with diffuse s, p and d functions (on H, x2c-TZVPall with a diffuse s). Each electronic state is the lowest found in ωB97X-D3(BJ), and the other methods start from it. Open shells are unrestricted, and so is a singlet where that was found to lower it. The main method is ωB97M-V, whose VV10 term is added after convergence, and B2GP-PLYP is a double hybrid. Each species has the spin that is lowest in ωB97M-V, unless all three other functionals put another lower. PBE0, and r²SCAN more so, tend to spread a hole or an extra electron too widely, which makes such ions too stable. An anion counts only if it holds its electron, in ωB97M-V and at its own structure, since the energy of one that doesn't depends on the basis.", "shared_terms": "Every method's value includes the same spin–orbit shift, from two-component X2C with Boettger's screening, in a split-valence basis, with 30% exact and 70% non-collinear Slater exchange, whose spin part is scaled where a transition metal's spin would otherwise change. In tests that scaling itself lowered a state by up to 0.14 eV (2% of an ionisation energy), and which states had it isn't recorded. The shift can also miss much of a degenerate level's lowering, which matters most in small radicals of heavy metals. Adiabatic values and thresholds are for 0 K, with the same unscaled zero-point energies. Vertical ones have none. An affinity is positive where the anion lies below the neutral.", "neutrals_whose_search_was_refined_in_PBE0-D3(BJ)_in_dft": ["TiCl3(acac)", "TiCl2(acac)", "TiCl3", "acac"]}, "checks_against_measurements": ["On 24 measured vertical ionisation energies of transition metals' compounds (d⁰ and d¹⁰ halides and oxides, metallocenes and two carbonyls), ωB97M-V is off by a mean of 0.22 eV (2.3%), which passes the limit of 5% that was set beforehand, as do its trends. It had no case like this one, so this counts as unchecked.", "On 23 measured adiabatic ionisation energies of transition metals' compounds (small oxides, carbonyls, Cp compounds and three monofluorides), ωB97M-V is off by a mean of 0.22 eV (2.9%), which passes the limit of 5% that was set beforehand, as do its trends. It had no case like this one, so this counts as unchecked.", "On 36 measured adiabatic electron affinities of transition metals' compounds (mostly oxides and carbonyls, with only two halides), ωB97M-V is off by a mean of 0.20 eV (9.8%), which passes the limit of 12% that was set beforehand, as do its trends. It had no case like this one, so this counts as unchecked.", "On 14 measured vertical detachment energies (two thirds of them of metal halides' closed-shell anions), ωB97M-V is off by a mean of 0.13 eV (2.7%), but that is too few to judge. It gave no value for 1 more. Its mean signed error is -2.0%, and its largest is 0.22 eV. Its differences between related molecules are 17% off, and 5 of the 5 that are clearly not zero have the right sign. The other methods' mean errors are PBE0-D3(BJ) 11.1% on 14, r²SCAN-D4 15.0% on 14, B2GP-PLYP-D3(BJ) 5.4% on 14, CCSD(T) 1.2% on 14.", "On 16 measured thresholds of dissociative ionisation (of halomethanes, three hydrides and three carbonyls), ωB97M-V is off by a mean of 0.25 eV (2.1%), which passes the limit of 3% that was set beforehand, as do its trends. It had no case like this one, so this counts as unchecked.", "Vertical affinities and the other thresholds have no check of their own."], "check_of_the_search": "120 of these molecules, of up to 25 atoms, were drawn at random and calculated again from other starts, with twice the search. Of 63 main-group ones, 59 kept their ionisation energies and adiabatic affinity within 0.05 eV (about 0.5% of an ionisation energy), and in 1 a value changed by over 0.2 eV or only one search found the ion. Of 57 with a transition metal, 54 kept their ionisation energies and adiabatic affinity within 0.05 eV (about 0.5% of an ionisation energy), and in none a value changed by over 0.2 eV or only one search found the ion.", "check_in_a_second_code": "Psi4 1.11 repeated ωB97M-V's single points for 56 small molecules drawn at random, from its own first guess and with no search for the electronic state. Of 99 adiabatic ionisation energies and affinities, 88 agree within 0.02 eV (about 0.2% of an ionisation energy, or 1% of an affinity), and 9 differ by over 0.1 eV. In 8 of those Psi4's total energies are the higher, as they would be if it stopped in a higher state. The median difference is 0.3 meV. ", "doubts": ["For 53 smaller compounds of Ti(IV), ωB97M-V's adiabatic affinities were a median 0.24 eV (14%) above CCSD(T)'s, its covalent bond energies 0.31 eV (8%) below, and its thresholds of attachment 0.37 eV (15%) below. The double hybrid's medians were within about 0.1 eV.", "Some of these results are doubtful; see the notes after them."], "ionisation": {"vertical_ionisation_energy": {"eV": {"ωB97M-V": 9.65, "PBE0-D3(BJ)": 9.41, "r²SCAN-D4": 9.16, "B2GP-PLYP-D3(BJ)": 9.63}, "agreement": "They agree on its sign, and span 0.49 eV (5% of ωB97M-V's).", "of_which_eV": {"spin–orbit": 0.0}}, "adiabatic_ionisation_energy": {"eV": {"ωB97M-V": 9.03, "PBE0-D3(BJ)": 8.99, "r²SCAN-D4": 8.93, "B2GP-PLYP-D3(BJ)": 9.04}, "agreement": "They agree on its sign, and span 0.11 eV (1% of ωB97M-V's).", "of_which_eV": {"zero-point": -0.05, "spin–orbit": 0.0}}, "the_ion's_relaxation_from_the_neutral's_structure_in_ωB97M-V_eV": -0.56, "the_orbital_that_is_emptied_in_ωB97M-V": {"percent_on": {"C 2p": 58, "O 2p": 29, "Cl 3p": 6}, "rms_radius_Å": 1.9, "without_that_electron_it_is_a": "doublet"}}, "attachment": {"vertical_electron_affinity": {"eV": {"ωB97M-V": 1.98, "PBE0-D3(BJ)": 1.81, "r²SCAN-D4": 1.69, "B2GP-PLYP-D3(BJ)": 1.59}, "agreement": "They agree on its sign, and span 0.39 eV (20% of ωB97M-V's).", "of_which_eV": {"spin–orbit": 0.0}}, "adiabatic_electron_affinity": {"eV": {"ωB97M-V": 2.56, "PBE0-D3(BJ)": 2.25, "r²SCAN-D4": 1.92, "B2GP-PLYP-D3(BJ)": 2.13}, "agreement": "They agree on its sign, and span 0.64 eV (25% of ωB97M-V's).", "of_which_eV": {"zero-point": 0.04, "spin–orbit": 0.0}}, "anion's_vertical_detachment_energy": {"eV": {"ωB97M-V": 3.06, "PBE0-D3(BJ)": 2.74, "r²SCAN-D4": 2.3, "B2GP-PLYP-D3(BJ)": 2.59}, "agreement": "They agree on its sign, and span 0.76 eV (25% of ωB97M-V's).", "of_which_eV": {"spin–orbit": 0.0}}, "the_ion's_relaxation_from_the_neutral's_structure_in_ωB97M-V_eV": -0.53, "the_extra_electron's_orbital_in_the_relaxed_anion_in_ωB97M-V": {"percent_on": {"Ti 3d": 75, "Cl 3p": 13, "beyond the free atoms' filled and partly filled shells": 8}, "rms_radius_Å": 1.3, "without_that_electron_it_is_a": "singlet"}}, "breaking": {"a_threshold_is": "The least energy that an electron has to bring, for two parts at rest in their lowest forms. An ion can appear later than that, since no barrier or rate of breaking is calculated, and attachment happens only at the molecule's resonances, which aren't calculated either. A negative threshold means that the step gives out energy. To break a bond into neutrals or an ion pair, an electron usually has to excite the molecule first, which can take several eV more than the energy given. Only the breaks that are listed were calculated, and another, such as one within a ligand or the loss of H2 or HX, may need less.", "breaks": [{"parts": [{"species": "TiCl2(acac)", "name": "(acetylacetonato)dichlorotitanium", "spins": {"TiCl2(acac)": "doublet", "TiCl2(acac)⁺": "singlet", "TiCl2(acac)⁻": "singlet"}, "in_ωB97M-V_eV": {"adiabatic ionisation energy": 7.06, "adiabatic electron affinity": 1.44}}, {"species": "Cl", "name": "chlorine atom", "spins": {"Cl": "doublet", "Cl⁺": "triplet", "Cl⁻": "singlet"}, "in_ωB97M-V_eV": {"adiabatic ionisation energy": 12.99, "adiabatic electron affinity": 3.59}}], "thresholds": [{"bond dissociation energy at 0 K": "TiCl3(acac) → TiCl2(acac) + Cl", "eV": {"ωB97M-V": 2.86, "PBE0-D3(BJ)": 2.98, "r²SCAN-D4": 3.28, "B2GP-PLYP-D3(BJ)": 3.25}, "agreement": "They agree on its sign, and span 0.42 eV (15% of ωB97M-V's).", "of_which_eV": {"zero-point": -0.05, "spin–orbit": -0.04}}, {"dissociative ionisation": "e⁻ + TiCl3(acac) → TiCl2(acac)⁺ + Cl + 2 e⁻", "eV": {"ωB97M-V": 9.92, "PBE0-D3(BJ)": 9.88, "r²SCAN-D4": 9.95, "B2GP-PLYP-D3(BJ)": 9.93}, "agreement": "They agree on its sign, and span 0.07 eV (1% of ωB97M-V's).", "of_which_eV": {"zero-point": -0.04, "spin–orbit": -0.04}, "dissociation_energy_of_TiCl3(acac)⁺_into_these_in_ωB97M-V_eV": 0.89}, {"dissociative ionisation": "e⁻ + TiCl3(acac) → TiCl2(acac) + Cl⁺ + 2 e⁻", "eV": {"ωB97M-V": 15.85, "PBE0-D3(BJ)": 15.96, "r²SCAN-D4": 16.31, "B2GP-PLYP-D3(BJ)": 16.14}, "agreement": "They agree on its sign, and span 0.46 eV (3% of ωB97M-V's).", "of_which_eV": {"zero-point": -0.05, "spin–orbit": -0.01}, "dissociation_energy_of_TiCl3(acac)⁺_into_these_in_ωB97M-V_eV": 6.81}, {"dissociative attachment": "e⁻ + TiCl3(acac) → TiCl2(acac)⁻ + Cl", "eV": {"ωB97M-V": 1.43, "PBE0-D3(BJ)": 1.52, "r²SCAN-D4": 1.83, "B2GP-PLYP-D3(BJ)": 1.88}, "agreement": "They agree on its sign, and span 0.45 eV (31% of ωB97M-V's).", "of_which_eV": {"zero-point": -0.13, "spin–orbit": -0.04}, "dissociation_energy_of_TiCl3(acac)⁻_into_these_in_ωB97M-V_eV": 3.98}, {"dissociative attachment": "e⁻ + TiCl3(acac) → TiCl2(acac) + Cl⁻", "eV": {"ωB97M-V": -0.72, "PBE0-D3(BJ)": -0.54, "r²SCAN-D4": -0.29, "B2GP-PLYP-D3(BJ)": -0.25}, "agreement": "They agree on its sign, and span 0.47 eV (65% of ωB97M-V's).", "of_which_eV": {"zero-point": -0.05, "spin–orbit": 0.0}, "dissociation_energy_of_TiCl3(acac)⁻_into_these_in_ωB97M-V_eV": 1.83}, {"ion pair": "e⁻ + TiCl3(acac) → TiCl2(acac)⁺ + Cl⁻ + e⁻", "eV": {"ωB97M-V": 6.34, "PBE0-D3(BJ)": 6.36, "r²SCAN-D4": 6.38, "B2GP-PLYP-D3(BJ)": 6.42}, "agreement": "They agree on its sign, and span 0.08 eV (1% of ωB97M-V's).", "of_which_eV": {"zero-point": -0.04, "spin–orbit": 0.0}}]}, {"parts": [{"species": "TiCl3", "name": "titanium trichloride", "spins": {"TiCl3": "doublet", "TiCl3⁺": "singlet", "TiCl3⁻": "triplet"}, "in_ωB97M-V_eV": {"adiabatic ionisation energy": 9.18, "adiabatic electron affinity": 2.18}}, {"species": "acac", "name": "the neutral radical of the acetylacetonato ligand", "spins": {"acac": "doublet", "acac⁺": "singlet", "acac⁻": "singlet"}, "in_ωB97M-V_eV": {"adiabatic ionisation energy, to acac⁺ (rearranged)": 8.28, "adiabatic electron affinity": 2.71}, "notes": ["acac⁺ has 1 new O–C contact at a bonding distance (1.54 Å).", "In the search's def2-SVP, the lowest form with the neutral's bonds is a triplet 1.3 eV higher, which may not be a minimum."]}], "thresholds": [{"bond dissociation energy at 0 K": "TiCl3(acac) → TiCl3 + acac", "eV": {"ωB97M-V": 3.59, "PBE0-D3(BJ)": 3.74, "r²SCAN-D4": 4.07, "B2GP-PLYP-D3(BJ)": 4.11}, "agreement": "They agree on its sign, and span 0.52 eV (14% of ωB97M-V's).", "of_which_eV": {"zero-point": -0.13, "spin–orbit": 0.0}}, {"dissociative ionisation": "e⁻ + TiCl3(acac) → TiCl3⁺ + acac + 2 e⁻", "eV": {"ωB97M-V": 12.76, "PBE0-D3(BJ)": 12.72, "r²SCAN-D4": 12.74, "B2GP-PLYP-D3(BJ)": 12.87}, "agreement": "They agree on its sign, and span 0.15 eV (1% of ωB97M-V's).", "of_which_eV": {"zero-point": -0.11, "spin–orbit": 0.0}, "dissociation_energy_of_TiCl3(acac)⁺_into_these_in_ωB97M-V_eV": 3.73}, {"dissociative ionisation": "e⁻ + TiCl3(acac) → TiCl3 + acac⁺ (rearranged) + 2 e⁻", "eV": {"ωB97M-V": 11.87, "PBE0-D3(BJ)": 12.11, "r²SCAN-D4": 12.49, "B2GP-PLYP-D3(BJ)": 12.43}, "agreement": "They agree on its sign, and span 0.62 eV (5% of ωB97M-V's).", "of_which_eV": {"zero-point": -0.11, "spin–orbit": 0.0}, "dissociation_energy_of_TiCl3(acac)⁺_into_these_in_ωB97M-V_eV": 2.84}, {"dissociative attachment": "e⁻ + TiCl3(acac) → TiCl3⁻ + acac", "eV": {"ωB97M-V": 1.41, "PBE0-D3(BJ)": 1.71, "r²SCAN-D4": 2.24, "B2GP-PLYP-D3(BJ)": 2.11}, "agreement": "They agree on its sign, and span 0.83 eV (59% of ωB97M-V's).", "of_which_eV": {"zero-point": -0.15, "spin–orbit": 0.0}, "dissociation_energy_of_TiCl3(acac)⁻_into_these_in_ωB97M-V_eV": 3.96}, {"dissociative attachment": "e⁻ + TiCl3(acac) → TiCl3 + acac⁻", "eV": {"ωB97M-V": 0.87, "PBE0-D3(BJ)": 1.06, "r²SCAN-D4": 1.37, "B2GP-PLYP-D3(BJ)": 1.3}, "agreement": "They agree on its sign, and span 0.50 eV (57% of ωB97M-V's).", "of_which_eV": {"zero-point": -0.12, "spin–orbit": 0.0}, "dissociation_energy_of_TiCl3(acac)⁻_into_these_in_ωB97M-V_eV": 3.43}, {"ion pair": "e⁻ + TiCl3(acac) → TiCl3⁻ + acac⁺ (rearranged) + e⁻", "eV": {"ωB97M-V": 9.69, "PBE0-D3(BJ)": 10.08, "r²SCAN-D4": 10.66, "B2GP-PLYP-D3(BJ)": 10.43}, "agreement": "They agree on its sign, and span 0.97 eV (10% of ωB97M-V's).", "of_which_eV": {"zero-point": -0.13, "spin–orbit": 0.0}}]}], "notes": ["In ωB97M-V the lowest dissociative ionisation here is e⁻ + TiCl3(acac) → TiCl2(acac)⁺ + Cl + 2 e⁻, at 9.92 eV. It's the lowest in the other methods too.", "In ωB97M-V the lowest dissociative attachment here is e⁻ + TiCl3(acac) → TiCl2(acac) + Cl⁻, at -0.72 eV. It's the lowest in the other methods too."]}, "structures": [{"species": "TiCl3(acac)", "spin": "singlet", "in_ωB97X-D3(BJ)": {"parts": [{"part": "Ti", "count": 1, "Hirshfeld_charge_e": 0.46}, {"part": "Cl", "count": 2, "distances_Å": {"Ti–Cl": 2.194}, "Hirshfeld_charge_e": -0.16}, {"part": "Cl", "count": 1, "distances_Å": {"Ti–Cl": 2.216}, "Hirshfeld_charge_e": -0.19}, {"part": "acac", "count": 1, "distances_Å": {"Ti–O": [1.897, 2.032]}, "Hirshfeld_charge_e": 0.06}], "angles_degrees": {"Cl–Ti–Cl": [97, 117], "Cl–Ti–O": [87, 90, 121, 172], "O–Ti–O": [82]}, "zero_point_energy_eV": 3.218, "atoms_Å": "Ti 0.000 0.000 0.000; Cl 2.080 0.112 -0.688; Cl -1.136 1.877 0.005; Cl 0.426 -0.075 2.174; C -2.040 -3.724 -0.015; C -1.509 -2.490 -0.681; O -0.889 -1.672 0.117; C -1.668 -2.246 -2.032; C -1.151 -1.066 -2.622; C -1.319 -0.792 -4.089; O -0.529 -0.194 -1.953; H -2.554 -4.386 -0.723; H -2.732 -3.426 0.788; H -1.204 -4.261 0.459; H -2.197 -2.969 -2.650; H -0.324 -0.666 -4.541; H -1.864 -1.593 -4.604; H -1.856 0.161 -4.210"}}, {"species": "TiCl3(acac)⁺", "spin": "doublet", "⟨S²⟩_in_ωB97M-V": 0.76, "starts_relaxed": {"by the learned potential": 24, "by DFT": 3}, "in_ωB97X-D3(BJ)": {"parts": [{"part": "Ti", "count": 1, "Hirshfeld_charge_e": 0.48, "Hirshfeld_spin": 0.01}, {"part": "Cl", "count": 3, "distances_Å": {"Ti–Cl": 2.142}, "Hirshfeld_charge_e": -0.06, "Hirshfeld_spin": 0.01}, {"part": "acac", "count": 1, "distances_Å": {"Ti–O": [2.059, 2.17]}, "Hirshfeld_charge_e": 0.7, "Hirshfeld_spin": 0.97}], "angles_degrees": {"Cl–Ti–Cl": [102, 114], "Cl–Ti–O": [86, 88, 120, 121, 165], "O–Ti–O": [77]}, "zero_point_energy_eV": 3.164, "atoms_Å": "Ti 0.000 0.000 0.000; Cl 1.970 0.043 -0.840; Cl -0.999 1.895 -0.015; Cl 0.426 -0.247 2.091; C -2.404 -3.714 -0.068; C -1.772 -2.495 -0.642; O -1.081 -1.750 0.078; C -1.984 -2.184 -2.058; C -1.395 -1.002 -2.706; C -1.648 -0.772 -4.158; O -0.705 -0.224 -2.040; H -2.146 -4.596 -0.677; H -3.501 -3.602 -0.115; H -2.089 -3.857 0.973; H -2.604 -2.862 -2.652; H -1.150 0.148 -4.490; H -1.277 -1.633 -4.738; H -2.734 -0.702 -4.339"}}, {"species": "TiCl3(acac)⁻", "spin": "doublet", "⟨S²⟩_in_ωB97M-V": 0.75, "starts_relaxed": {"by the learned potential": 24, "by DFT": 3}, "in_ωB97X-D3(BJ)": {"parts": [{"part": "Ti", "count": 1, "Hirshfeld_charge_e": 0.32, "Hirshfeld_spin": 0.9}, {"part": "Cl", "count": 1, "distances_Å": {"Ti–Cl": 2.307}, "Hirshfeld_charge_e": -0.33, "Hirshfeld_spin": 0.0}, {"part": "Cl", "count": 1, "distances_Å": {"Ti–Cl": 2.323}, "Hirshfeld_charge_e": -0.35, "Hirshfeld_spin": 0.03}, {"part": "Cl", "count": 1, "distances_Å": {"Ti–Cl": 2.35}, "Hirshfeld_charge_e": -0.39, "Hirshfeld_spin": 0.04}, {"part": "acac", "count": 1, "distances_Å": {"Ti–O": [1.994, 2.127]}, "Hirshfeld_charge_e": -0.25, "Hirshfeld_spin": 0.04}], "angles_degrees": {"Cl–Ti–Cl": [96, 98, 123], "Cl–Ti–O": [86, 87, 92, 108, 127, 174], "O–Ti–O": [82]}, "zero_point_energy_eV": 3.173, "atoms_Å": "Ti 0.000 0.000 0.000; Cl 1.972 0.221 -1.177; Cl -1.733 1.542 -0.130; Cl 0.870 0.671 2.077; C -1.825 -3.681 1.373; C -1.440 -2.653 0.334; O -0.744 -1.677 0.782; C -1.839 -2.805 -0.991; C -1.490 -1.857 -1.995; C -1.938 -2.087 -3.424; O -0.823 -0.824 -1.780; H -2.416 -4.505 0.950; H -2.399 -3.181 2.168; H -0.909 -4.081 1.835; H -2.434 -3.676 -1.268; H -1.051 -2.089 -4.076; H -2.492 -3.028 -3.549; H -2.572 -1.241 -3.731"}}], "notes_on_the_results": {"doubts": ["ωB97M-V lies 0.39 eV outside the other functionals' range for e⁻ + TiCl3(acac) → TiCl3⁻ + acac⁺ (rearranged) + e⁻ (and over 0.3 eV for the adiabatic electron affinity, the anion's vertical detachment energy and 1 more threshold), so the main value is unsure. In smaller compounds of transition metals where it did so, CCSD(T) usually lay towards the others.", "The triplet of TiCl2(acac)⁻ lies too close to its singlet to be sure of its spin.", "In ωB97M-V, TiCl2(acac)⁻ is a mixture of spins (⟨S²⟩ is 0.81, against 0.00 for a pure singlet), and no energy is corrected for that."]}, "run_times": ["ωB97X-D3(BJ) relaxations of a neutral species, with its vibrations, and its single points in four functionals and with spin–orbit coupling, and its ions at that structure, its Hartree–Fock orbitals and its dipole in small fields, in PySCF (18 atoms): 1,553 s on 16 vCPUs (Intel Xeon).", "search over the ions' shapes, conformers and spins, with the learned potential OrbMol-v2, 4 runs (4 to 18 atoms): 21 to 151 s each on 4 vCPUs (AMD EPYC).", "ωB97X-D3(BJ) relaxations of a cation, with its vibrations, and its single points in four functionals and with spin–orbit coupling, in PySCF (18 atoms): 3,006 s on 16 vCPUs (AMD EPYC).", "ωB97X-D3(BJ) relaxations of an anion, with its vibrations, and its single points in four functionals and with spin–orbit coupling, in PySCF (18 atoms): 2,973 s on 16 vCPUs (Intel Xeon).", "ωB97X-D3(BJ) relaxations of a neutral species, with its vibrations, and its single points in four functionals and with spin–orbit coupling, and its ions at that structure, its Hartree–Fock orbitals and its dipole in small fields, in PySCF, 2 runs (14 to 17 atoms): 653 to 3,199 s each on 8 vCPUs (AMD EPYC).", "ωB97X-D3(BJ) relaxations of a cation, with its vibrations, and its single points in four functionals and with spin–orbit coupling, in PySCF, 2 runs (14 to 17 atoms): 431 to 2,073 s each on 8 vCPUs (AMD EPYC).", "ωB97X-D3(BJ) relaxations of an anion, with its vibrations, and its single points in four functionals and with spin–orbit coupling, in PySCF, 2 runs (14 to 17 atoms): 517 to 3,494 s each on 8 vCPUs (AMD EPYC, Intel Xeon).", "ωB97X-D3(BJ) relaxations of a neutral species, with its vibrations, and its single points in four functionals and with spin–orbit coupling, and its ions at that structure, its Hartree–Fock orbitals and its dipole in small fields, in PySCF, 2 runs (1 to 4 atoms): 20 to 705 s each on 4 vCPUs (AMD EPYC).", "ωB97X-D3(BJ) relaxations of a cation, with its vibrations, and its single points in four functionals and with spin–orbit coupling, in PySCF, 2 runs (1 to 4 atoms): 14 to 594 s each on 4 vCPUs (AMD EPYC).", "ωB97X-D3(BJ) relaxations of an anion, with its vibrations, and its single points in four functionals and with spin–orbit coupling, in PySCF, 2 runs (1 to 4 atoms): 13 to 838 s each on 4 vCPUs (AMD EPYC)."]}